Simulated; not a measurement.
{"formula": "CaNbO3", "space_group": "R-3c", "property": "magnetic ground state among collinear orders", "method": {"name": "r²SCAN", "program": "dft", "known_error": "On oxides and halides that come out as metals without a U in our tests, it told rightly whether a magnet has a net moment or is an antiferromagnet in 25 of 44, and gave moments to 32 of 38 that have no magnetic order. Its competing phases and elements may have used any of our builds. Put on one zero, their energies agreed within 0.13 meV per atom in nine of ten, but about one magnetic run in fifty ended in another state."}, "notes": ["The moments are spins alone, and a site's is that within a sphere whose radius is about 0.4 of its atom's shortest bond.", "The polarisation is averaged over about 0.1 eV.", "Without a U, r²SCAN can turn an insulating oxide or halide with moments into a metal.", "r²SCAN can give a metal moments that are too large, or that the real one lacks, and can choose the wrong order."], "caution": "Some of these results are doubtful; see the notes after them.", "values": {"magnetic_order": "ferromagnetic", "kind_of_order_is_decided_in_this_method": false, "net_moment_μB_per_formula_unit": 0.17, "magnetisation_T": 0.032, "site_moments_μB": {"Nb": 0.08}, "spin_polarisation_at_fermi_level_percent": 9}, "structure": {"cell": {"a": 5.617, "c": 13.574}, "sites": [["Ca", "6a", 0, 0, 0.25], ["Nb", "6b", 0, 0, 0], ["O", "18e", 0.4209, 0, 0.25]], "relaxed_in": "r²SCAN", "starting_structure": "a calculated one from the Open Quantum Materials Database"}, "ground_state": {"method": "r²SCAN", "program": "dft", "energy_above_hull_meV_per_atom": 85}, "notes_on_the_results": {"notes": ["Another structure of this formula, one from the Materials Project in space group Pnma, lies 23 meV per atom below the crystal.", "The magnetic order is undecided, since a rougher run with opposed spins, which are slight within the atomic spheres, ended near or below parallel spins and wasn't followed up. The values are for the lowest of the other states. The pairs that O bridges at over 140° are Nb–O–Nb at 3.95 Å (155°).", "No state is clearly lower than this one, of those found from six collinear starts. One rougher run, whose opposed spins are slight within the atomic spheres, ended 1.8 meV per Nb above parallel spins, and isn't counted among the other states."]}}